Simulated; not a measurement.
{"formula": "La2Pd3PtAl2", "space_group": "P3m1", "property": "plasma frequency and Fermi velocity", "method": {"name": "r²SCAN", "program": "The DFT code and BoltzTraP2 26.3.1", "known_error": "In our tests on 28 metals, its plasma frequencies missed the measured ones by 13% in the median and were mostly too high, most of all in the magnets Fe and FeSn, at 1.7 and 2.6 times the measured."}, "notes": ["BoltzTraP2 interpolated the bands from 1014 irreducible k-points. The sums over the Fermi surface are at 300 K, without spin–orbit coupling. The plasma frequency is Drude's, unscreened. All electrons are taken to have one mean free path λ, which isn't calculated. Correlations that make electrons heavier are left out."], "structure": {"cell": {"a": 4.395, "c": 9.952}, "sites": [["La", "1a", 0, 0, 0], ["La", "1b", "1/3", "2/3", 0.4942], ["Pd", "1a", 0, 0, 0.3172], ["Pd", "1a", 0, 0, 0.6808], ["Pd", "1b", "1/3", "2/3", 0.8048], ["Pt", "1b", "1/3", "2/3", 0.1828], ["Al", "1c", "2/3", "1/3", 0.2404], ["Al", "1c", "2/3", "1/3", 0.7454]], "relaxed_in": "r²SCAN", "starting_structure": "a calculated one from the Open Quantum Materials Database"}, "values": {"plasma_frequency_eV": 4.51, "rms_fermi_velocity_1e5_m_per_s": 5.73, "resistivity_times_mean_free_path_1e-16_ohm_m2": 14.7, "lowest_plasma_frequency_eV": 3.53, "highest_plasma_frequency_eV": 4.93, "resistivity_times_mean_free_path_along_best_axis_1e-16_ohm_m2": 12.9, "resistivity_times_mean_free_path_along_worst_axis_1e-16_ohm_m2": 20.5}, "ground_state": {"method": "r²SCAN", "program": "dft", "energy_above_hull_meV_per_atom": 17, "magnetic_order": "none"}, "notes_on_the_results": {"notes": ["The plasma frequency is 4.93 eV in the ab plane and 3.53 along c, with a root mean square of 4.51. On their own k-mesh, these sums have 0.49 states per eV and atom at the Fermi level.", "The resistivity times λ is 12.9 × 10⁻¹⁶ Ω m² in the ab plane and 20.5 along c, with a harmonic mean of 14.7."]}, "run_times": {"this_property": ["r²SCAN single point with band energies (8 atoms, 300 k-points, bands at 60 k-points): 23 s on 4 vCPUs (AMD EPYC).", "r²SCAN single point with band energies, 6 runs (8 atoms, 300 k-points): from 13 s (bands at 165 k-points) to 35 s (bands at 414 k-points) on 16 vCPUs, summing to 2.2 min.", "BoltzTraP2, band interpolation and Boltzmann transport, 4 runs (8 atoms, 6 bands): from 6 s (60 irreducible k-points) to 11 s (1,014 irreducible k-points) on 4 vCPUs (Intel Xeon), summing to 31 s.", "Together these used 39 vCPU-minutes."]}}